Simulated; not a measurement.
{"formula": "BiCuOSe", "space_group": "P4/nmm", "property": "point defect", "of": {"defect": "Gd on Bi's site"}, "method": {"name": "HSE06 supercell at one k-point, with the atoms held where r²SCAN left them after a search in PBEsol, and corrected for its size, with the 4f electrons of Gd held in the core, as many as Gd³⁺ has", "program": "VASP 6.6.1, with our DFT code for the band gap and the permittivities, and pydefect 0.10.1 for the correction", "known_error": "This sort of defect wasn't checked systematically, but donors' levels deeper than 0.1 eV were 0.3 eV from measured ones on average, and anion vacancies' 0.5 eV; any level at which the 4f shell of Gd gains or loses an electron is missing, and so is any charge that needs one."}, "notes": ["Charges from +2 to −2 were calculated, in a supercell of 64 atoms whose images lie 11.1 Å apart. There, at one mean-value k-point, away from Γ, VASP relaxed 13 defect structures with PBEsol, and then, with r²SCAN, the best at each charge that the defect held. A relaxation stops, often at its first step in the second functional, once it is predicted to gain under 4 meV more in the first or 8 meV in the second, and that gain is counted. One that runs out of steps may have up to 50 meV left. The size correction (after Kumagai and Oba) uses a static permittivity of 40 to 136 by axis.", "The 4f electrons of Gd are held in the core, so any band edge, level or trapping that they would bring is left out.", "An electron that might trap itself beside it wasn't sought. Only the nearest neighbours are listed, so longer bonds may be left out.", "The remaining notes are on the crystal's structure and ground state.", "The ground state's two gaps alone don't show whether spin–orbit coupling has inverted the bands.", "r²SCAN puts Cu's and Ag's filled d levels too high, so such a compound's gap is typically 0.6 to 1.1 eV too narrow, and can close.", "With spin–orbit coupling a gap in r²SCAN is usually too narrow, unless the bands are inverted, so it needn't be nearer the real one than the gap without."], "structure": {"origin_choice": 2, "cell": {"a": 3.916, "c": 9.035}, "sites": [["Bi", "2c", 0.25, 0.25, 0.3612], ["Cu", "2a", 0.75, 0.25, 0], ["O", "2b", 0.75, 0.25, 0.5], ["Se", "2c", 0.25, 0.25, 0.8276]], "relaxed_in": "r²SCAN", "starting_structure": "a calculated one from the Materials Project"}, "values": {"host_band_gap_eV": 1.13, "stable_charges": [0], "transition_levels": []}, "ground_state": {"method": "r²SCAN", "program": "our DFT code", "energy_above_hull_meV_per_atom": 0, "magnetic_order": "none"}, "notes_on_the_results": {"notes": ["VASP then ran HSE06 on one of the defect's structures and on the perfect cell, with the atoms held. Those are the states that were stable in r²SCAN or might become so, and the hybrid hasn't tested any other charge. The valence-band top is the perfect cell's highest level, moved by r²SCAN's step from its k-point to the true top, and the gap of 1.1 eV is HSE06's by our DFT code. These values leave out spin–orbit coupling, which narrows the ground state's gap by 0.35 eV.", "The defect is neutral at every Fermi level, with no level found in the gap. No positive state was found to be stable in the gap. No negative state was found to be stable in the gap.", "Counting from the valence-band top, the study from r²SCAN's energies, in the same gap, has no level in the gap.", "At a charge of 0, it has 4 O at 2.32 Å and 4 Se at 3.20 Å, where Bi had 4 O at 2.33 Å and 4 Se at 3.25 Å."]}, "run_times": {"this_property": ["Our DFT code, r²SCAN single point (8 atoms, 64 k-points): 7 s on 4 vCPUs (Intel Xeon).", "Our DFT code, r²SCAN single point (8 atoms, 256 k-points): 6 s on 4 vCPUs (Intel Xeon).", "Our DFT code, HSE06 single point with band energies (8 atoms, 147 k-points, bands at 6 k-points): 1.7 min on 16 vCPUs (Intel Xeon).", "Our DFT code, r²SCAN single point with band energies (8 atoms, 128 k-points, bands at 4 k-points): 8 s on 4 vCPUs (Intel Xeon).", "Our DFT code, r²SCAN DFPT Γ-point phonons, permittivity and Born charges with their ground state (8 atoms, 256 k-points, 1,014-point k-mesh for the density and further k-points of its own for the field's response): 2.1 min on 4 vCPUs (AMD EPYC 9R45).", "Our DFT code, r²SCAN DFPT Γ-point phonons with their ground state (8 atoms, 1,152 k-points): 6 s on one H100 GPU.", "pydefect, finite-size charge corrections, 11 runs: 2 to 3 s each on 4 vCPUs (AMD EPYC), summing to 31 s.", "Its runs, timed or not, include those on the perfect crystal, and the semilocal search for the defect's structures."]}}